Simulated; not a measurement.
{"formula": "SrRhPF", "space_group": "P4/nmm", "property": "a calculation that gave no result", "of": {"calculation": "magnetocrystalline anisotropy", "settings": {"functional": "r2SCAN", "self-consistent": false}}, "method": {"name": "magnetocrystalline anisotropy, for the crystal as relaxed in r²SCAN", "program": "dft"}, "caution": "The crystal's structure or ground state is in some doubt; see the notes after the results.", "structure": {"origin_choice": 2, "cell": {"a": 4.033, "c": 8.614}, "sites": [["Sr", "2c", 0.25, 0.25, 0.3354], ["Rh", "2a", 0.75, 0.25, 0], ["P", "2c", 0.25, 0.25, 0.8598], ["F", "2b", 0.75, 0.25, 0.5]], "relaxed_in": "r²SCAN", "starting_structure": "a calculated one from the Alexandria database"}, "ground_state": {"method": "r²SCAN", "program": "dft", "energy_above_hull_meV_per_atom": 7, "magnetic_order": "ferromagnetic", "kind_of_order_is_decided_in_this_method": false}, "notes_on_the_results": {"notes": ["The anisotropy is not settled, since the spins' response to spin–orbit coupling could not be solved.", "The remaining notes are on the crystal's structure and ground state.", "The magnetic order is undecided, since the lowest states are too close to rank with confidence. DFT often gives a metal weak moments that the real one lacks, so this one's may not be real."]}, "run_times": {"this_calculation": ["r²SCAN single point with force-theorem magnetic anisotropy, stopped by an error (8 atoms, 405 k-points, spin-polarised): 37 s on 16 vCPUs (Intel Xeon)."]}}